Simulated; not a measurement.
{"formula": "AgAuO2", "space_group": "P2_1/c", "property": "point defect", "of": {"defect": "interstitial H"}, "method": {"name": "HSE06 supercell at one k-point, with the atoms held where r²SCAN left them after a search in PBEsol, and corrected for its size", "program": "VASP 6.6.1, with our DFT code for the band gap and the permittivities, and pydefect 0.10.1 for the correction", "known_error": "Hydrogen's levels were 0.09 eV from measured ones on average in eight semiconductors."}, "notes": ["Charges from +1 to −1 were calculated, in a supercell of 64 atoms whose images lie 10.3 Å apart. There, at one mean-value k-point, away from Γ, VASP relaxed eleven defect structures with PBEsol, and then, with r²SCAN, the best at each charge that the defect held. A relaxation stops, often at its first step in the second functional, once it is predicted to gain under 4 meV more in the first or 8 meV in the second, and that gain is counted. One that runs out of steps may have up to 50 meV left. The size correction (after Kumagai and Oba) uses a static permittivity of 8.6 to 17.8 by axis.", "Only its likeliest places were calculated, so a lower one may have been missed. Only the nearest neighbours are listed, so longer bonds may be left out.", "A shallow level's depth isn't the hybrid's own, since the model takes its mass and permittivity from the study in r²SCAN.", "The remaining notes are on the crystal's structure and ground state.", "r²SCAN puts Cu's and Ag's filled d levels too high, so such a compound's gap is typically 0.8 to 1.5 eV too narrow, and can close."], "caution": "Some of these results are doubtful; see the notes after them.", "structure": {"cell": {"a": 5.663, "b": 3.852, "c": 5.478, "beta": 104.6}, "sites": [["Ag", "2a", 0, 0, 0], ["Au", "2d", 0.5, 0, 0.5], ["O", "4e", 0.3021, 0.2062, 0.7202]], "relaxed_in": "r²SCAN", "starting_structure": "a calculated one from the Materials Project"}, "values": {"host_band_gap_eV": 1.81, "stable_charges": [1, 0], "transition_levels": [{"charges": "+1/0", "above_valence_band_eV": 1.73, "below_conduction_band_eV": 0.08, "kind": "shallow donor"}]}, "ground_state": {"method": "r²SCAN", "program": "our DFT code", "energy_above_hull_meV_per_atom": 0, "magnetic_order": "none"}, "notes_on_the_results": {"notes": ["VASP then ran HSE06 on two of the defect's structures and on the perfect cell, with the atoms held. Those are the states that were stable in r²SCAN or might become so, and the hybrid hasn't tested any other charge. The valence-band top is the perfect cell's highest level, moved by r²SCAN's step from its k-point to the true top, and the gap of 1.8 eV is HSE06's by our DFT code. These values leave out spin–orbit coupling, which widens the ground state's gap by 0.03 eV.", "As the Fermi level rises through the gap, the defect's charge goes from +1 to 0. (+1/0) is shallow: no deeper state of its electron was found, and a hydrogen-like model with a calculated band mass of 0.73 free-electron masses binds it by roughly 0.082 eV. No negative state was found to be stable in the gap.", "Counting from the valence-band top, the study from r²SCAN's energies, in the same gap, has (+1/0) shallow, about 0.082 eV from the conduction-band bottom by a hydrogen-like model.", "At a charge of +1, it has 1 O at 0.99 Å.", "In HSE06 some of the charge is in a band at a charge of 0, so that state is left out.", "These further numbers aren't settled. A state at a charge of 0 isn't counted, since some of the charge is in a band. If it is counted, then by HSE06's own states, at +1 and 0, (+1/0) lies 0.28 eV below the conduction-band bottom. The energy of so spread an electron depends on the cell. At its one k-point, the perfect crystal's lowest empty level lies 0.04 eV above the conduction-band bottom, and the electron gains up to 0.14 eV by exchange with itself.", "The remaining notes are on the crystal's structure and ground state.", "Only estimates put some other structures of this formula higher, so one may still be lower. They rest partly on a stored DFT result in VASP's r²SCAN, shifted by a fit to the scale of our DFT code's r²SCAN, and partly on a structure that a learned potential relaxed, and DFT didn't."]}, "run_times": {"this_property": ["Our DFT code, r²SCAN single point (8 atoms, 90 k-points): 6 s on 4 vCPUs (AMD EPYC).", "Our DFT code, HSE06 single point with band energies (8 atoms, 147 k-points, bands at 3 k-points): 68 s on 16 vCPUs (AMD EPYC).", "Our DFT code, r²SCAN single point with band energies (8 atoms, 160 k-points, bands at 4 k-points): 8 s on 4 vCPUs (AMD EPYC).", "Our DFT code, r²SCAN DFPT Γ-point phonons, permittivity and Born charges with their ground state (8 atoms, 210 k-points, further k-points of its own for the field's response): 49 s on 16 vCPUs (AMD EPYC).", "pydefect, finite-size charge corrections, 13 runs: 2 to 3 s each on 4 vCPUs (AMD EPYC), summing to 29 s.", "Its runs, timed or not, include those on the perfect crystal, and the semilocal search for the defect's structures."]}}